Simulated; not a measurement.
{"material": "amorphous As₃₅Si₃₀S₂₃Te₁₂", "family": "infrared chalcogenide glasses", "design": {"base": "As", "second": "Si", "second_percent": 30, "third": "Te", "third_percent": 12, "fourth": "S", "fourth_percent": 23}, "nominal_atomic_percent": {"As": 35.0, "S": 23.0, "Si": 30.0, "Te": 12.0}, "method": "One cell of this glass, which learned potentials quenched from the melt and DFT then relaxed. One cell's values scatter about the glass's. The melts were cooled under a load, which was chosen to bring six trial glasses near their measured densities. So fast a quench leaves more disorder than a real glass has, and the composition may really crystallise or unmix. The cells were relaxed in r²SCAN+rVV10 at one k-point, without spin, first by VASP and then more tightly by our DFT code, which moved this cell's atoms by up to 0.38 Å. The density, the neighbours, the spectrum and HSE06's levels are our DFT code's, of the cells as it left them. The moduli, the formation energy and any dielectric constant are VASP's, of the cells as VASP had left them. A cell counts as relaxed if no force is over 0.15 eV/Å. A learned potential proposes how the ions follow a strain or a field, and directions in which it slides are pinned. That can leave one cell's modulus a fifth too high. The moduli are Voigt's averages, an upper bound. Neighbours are counted within 0.4 Å of the sum of their covalent radii but not across four-membered rings, and their means are over the atoms. The mean bond length averages each kind of bond's median. The formation energy is from the elements' crystals and molecules, whose runs had their own cutoff and k-meshes, with no correction. The electrons' responses are plain r²SCAN's. The spectrum is our DFT code's, of independent electrons on a 2×2×2 mesh, with the empty bands raised by HSE06's shift. Tauc's line is fitted where α is 100,000 to 400,000 per cm. The index is at 1550 nm, from that spectrum alone. The index leaves out the defects' absorption, below the Tauc gap or under 0.25 eV in r²SCAN. From that cut up to the foot of the range of Tauc's fit, or to 0.2 eV above the cut if that is higher, ε₂ is capped by a curve of Tauc's form, (1 − cut/E)², which is scaled to meet the spectrum there, so that ε₂ falls to zero with no step. That shape is a choice. The cut, and the share of ε₂ that the cap keeps, are the whole glass's. A nearly gapless cell's index can be a fifth from the others'. In plain r²SCAN this cell's gap is 0.56 eV at Γ, but 0.41 eV on the spectrum's mesh, so a gap at Γ overstates its band gap.", "check_against_measurements": {"summary": "Against measurements on chalcogenide films and glasses, this method's mean error, and its root-mean-square error in a change, were: density 3% low and 4% (32 cases, and 1 with no value); Young's modulus 14% low and 20% (32 cases); index 7% high and 11% (18 cases); dielectric constant κ 4% high and 24% (8 cases, and 2 with no value); Tauc gap 22% low and 29% (27 cases). Over amorphous materials of all sorts, they were 1% high and 2% for 50 bond lengths, and 1% high and 13% for 53 coordination numbers. Between like materials the Tauc gap did no better than predicting no change. There were too few cases to judge dielectric constant κ. No formation energy or thermal conductivity was compared. The check didn't have the cap on the spectrum, or our DFT code's relaxation, spectra and levels, so the errors with those are untested.", "properties": {"density": {"bar": "met", "least_change_taken_as_resolved": "10%"}, "Young's modulus": {"bar": "missed, with an error in a change of 20%, against a bar of 13% and 44% for predicting no change", "least_change_taken_as_resolved": "22%"}, "refractive index": {"bar": "missed, with an error in a change of 11%, against a bar of 3.5% and 22% for predicting no change", "least_change_taken_as_resolved": "13%"}, "mean bond length": {"bar": "missed, with an error in a change of 2.7% among films, against a bar of 2% and 22% for predicting no change", "least_change_taken_as_resolved": "4%"}, "mean coordination number": {"bar": "missed, with an error in a change of 13% (15% among films), against a bar of 10% and 69% for predicting no change", "least_change_taken_as_resolved": "17%"}}, "failed": {"Tauc gap, between like materials": "an error in a change of 29%, against a bar of 9% and 24% for predicting no change"}}, "atoms_in_the_cell": {"As": 36, "S": 24, "Si": 31, "Te": 12}, "density_g_per_cm3": 3.416, "youngs_modulus_gpa": null, "mean_coordination": 2.951, "mean_bond_length_angstrom": 2.363, "formation_energy_ev_per_atom": -0.169, "refractive_index": 2.733, "tauc_gap_ev": 1.381, "bulk_modulus_gpa": null, "shear_modulus_gpa": null, "hse06_gap_between_levels_at_gamma_ev": 0.873, "failures": ["It gave no response to a field. As VASP had left it, its gap in r²SCAN is under 0.25 eV, which is too narrow for a finite field."], "structure_from_the_learned_potential": {"cubic_cell_side_angstrom": 14.159, "positions_angstrom": {"As": [[5.226, 11.405, 4.702], [0.812, 8.54, 7.349], [7.867, 1.042, 9.646], [9.926, 3.782, 13.735], [12.66, 10.765, 13.846], [11.628, 13.009, 6.555], [0.978, 1.624, 0.039], [13.631, 3.673, 10.961], [11.979, 9.261, 9.838], [3.544, 12.893, 12.964], [12.519, 3.086, 4.004], [3.342, 1.9, 0.727], [13.755, 8.579, 0.213], [11.939, 6.011, 8.553], [12.347, 7.135, 12.884], [12.194, 10.856, 5.546], [0.93, 4.136, 8.975], [9.112, 6.996, 0.982], [11.253, 0.571, 1.547], [9.26, 13.754, 6.849], [1.506, 0.404, 9.909], [11.839, 0.695, 3.957], [13.461, 11.204, 9.451], [1.481, 12.433, 6.502], [11.249, 7.192, 6.515], [12.32, 2.629, 6.408], [8.627, 8.461, 8.982], [12.307, 5.847, 2.328], [9.899, 0.436, 12.673], [8.707, 3.13, 5.344], [7.827, 4.96, 0.376], [0.002, 0.95, 6.452], [4.973, 8.043, 8.443], [10.646, 9.278, 7.728], [9.79, 12.692, 1.665], [3.142, 2.098, 10.843]], "S": [[0.016, 8.341, 3.913], [9.808, 11.998, 9.755], [6.149, 1.777, 13.003], [7.633, 8.68, 5.562], [4.313, 7.924, 4.319], [3.37, 4.699, 3.524], [6.387, 11.202, 7.766], [6.5, 5.199, 4.212], [0.873, 7.259, 10.621], [9.319, 6.388, 11.524], [5.044, 6.553, 1.176], [7.723, 1.839, 1.81], [3.337, 11.376, 9.599], [10.931, 9.306, 2.629], [4.478, 3.827, 6.776], [11.788, 0.431, 9.602], [0.144, 5.456, 5.679], [5.341, 1.803, 4.097], [7.105, 9.234, 2.408], [8.293, 6.339, 8.198], [2.602, 12.665, 2.464], [3.928, 9.902, 1.135], [6.36, 5.098, 11.016], [5.722, 13.056, 1.662]], "Si": [[12.714, 8.153, 2.313], [6.85, 9.086, 7.568], [10.245, 1.353, 5.625], [4.854, 6.188, 3.255], [7.491, 1.642, 3.928], [4.936, 3.815, 4.702], [1.368, 1.962, 8.156], [6.041, 9.216, 4.28], [14.02, 10.751, 7.193], [4.509, 10.247, 8.195], [1.406, 2.975, 12.26], [11.688, 11.181, 1.828], [9.355, 12.407, 13.476], [9.772, 2.452, 1.584], [4.419, 11.54, 2.482], [4.112, 1.074, 12.763], [13.551, 7.479, 5.79], [8.257, 5.263, 10.035], [0.008, 5.818, 11.985], [9.844, 14.055, 10.367], [13.394, 4.586, 7.416], [11.078, 5.817, 0.287], [3.77, 13.722, 1.017], [7.426, 6.186, 12.541], [2.777, 13.115, 8.458], [10.224, 3.588, 3.575], [5.627, 8.618, 0.979], [7.581, 0.54, 11.995], [11.667, 12.571, 8.845], [13.575, 7.701, 9.11], [3.234, 2.043, 6.766]], "Te": [[0.972, 13.368, 13.204], [7.05, 12.239, 12.349], [1.782, 1.829, 4.693], [13.517, 11.9, 3.4], [8.122, 13.404, 4.523], [6.475, 8.575, 12.772], [3.09, 10.435, 5.903], [9.494, 3.137, 9.53], [10.281, 10.142, 12.922], [4.733, 0.105, 7.356], [9.901, 6.153, 3.427], [1.957, 5.163, 13.455]]}}, "structure_relaxed_by_dft": {"cubic_cell_side_angstrom": 14.182, "positions_angstrom": {"As": [[5.16, 11.435, 4.699], [0.824, 8.652, 7.421], [7.879, 1.01, 9.603], [9.993, 3.8, 13.905], [12.755, 10.765, 13.898], [11.45, 13.0, 6.513], [1.008, 1.701, 14.178], [13.76, 3.764, 10.875], [11.927, 9.36, 9.787], [3.547, 12.947, 12.918], [12.389, 3.092, 4.343], [3.36, 1.923, 0.678], [13.774, 8.556, 0.277], [12.183, 6.01, 8.51], [12.381, 7.088, 13.008], [12.212, 10.883, 5.574], [1.208, 4.24, 9.032], [9.141, 7.018, 1.05], [11.404, 0.623, 1.635], [8.941, 13.408, 6.711], [1.554, 0.421, 9.919], [11.628, 0.756, 4.176], [13.43, 11.29, 9.468], [1.458, 12.507, 6.501], [11.412, 7.15, 6.506], [12.371, 2.784, 6.816], [8.627, 8.414, 8.902], [12.274, 5.871, 2.542], [9.899, 0.507, 12.674], [8.468, 2.876, 5.429], [7.866, 4.988, 0.398], [14.118, 1.082, 6.59], [4.908, 7.976, 8.303], [10.661, 9.237, 7.637], [9.909, 12.8, 1.672], [3.217, 2.101, 10.803]], "S": [[0.051, 8.521, 3.912], [9.818, 12.043, 9.819], [6.187, 1.761, 13.003], [7.62, 8.695, 5.511], [4.311, 7.944, 4.253], [3.365, 4.689, 3.46], [6.352, 11.141, 7.755], [6.507, 5.152, 4.141], [0.854, 7.396, 10.688], [9.363, 6.406, 11.509], [5.077, 6.579, 1.143], [7.797, 1.766, 1.756], [3.315, 11.338, 9.574], [10.946, 9.384, 2.643], [4.567, 3.744, 6.675], [11.794, 0.464, 9.588], [0.381, 5.61, 5.598], [5.225, 1.726, 3.887], [7.099, 9.315, 2.358], [8.389, 6.268, 8.164], [2.548, 12.685, 2.384], [3.928, 9.948, 1.088], [6.408, 5.113, 11.013], [5.686, 13.097, 1.623]], "Si": [[12.708, 8.194, 2.404], [6.803, 9.027, 7.512], [10.101, 1.232, 6.047], [4.863, 6.172, 3.224], [7.403, 1.453, 3.856], [4.946, 3.734, 4.573], [1.432, 2.024, 8.195], [6.021, 9.247, 4.232], [14.029, 10.841, 7.217], [4.467, 10.191, 8.149], [1.47, 3.022, 12.212], [11.746, 11.252, 1.838], [9.452, 12.486, 13.521], [9.84, 2.433, 1.732], [4.387, 11.589, 2.458], [4.14, 1.09, 12.729], [13.701, 7.561, 5.779], [8.305, 5.251, 10.037], [0.043, 5.875, 11.997], [9.879, 14.109, 10.388], [13.753, 4.673, 7.355], [11.138, 5.814, 0.444], [3.733, 13.75, 0.956], [7.484, 6.184, 12.548], [2.789, 13.107, 8.461], [10.105, 3.467, 3.831], [5.621, 8.651, 0.96], [7.592, 0.515, 11.966], [11.622, 12.636, 8.819], [13.591, 7.819, 9.145], [3.287, 2.004, 6.757]], "Te": [[0.983, 13.445, 13.2], [7.136, 12.247, 12.435], [1.783, 1.708, 4.745], [13.476, 12.05, 3.477], [7.875, 13.17, 4.388], [6.491, 8.553, 12.776], [2.992, 10.465, 5.893], [9.518, 3.095, 9.567], [10.375, 10.196, 12.966], [4.773, 0.048, 7.388], [9.838, 6.153, 3.509], [2.046, 5.213, 13.392]]}}, "structure_as_vasp_had_left_it": {"cubic_cell_side_angstrom": 14.16, "positions_angstrom": {"As": [[5.239, 11.373, 4.645], [0.803, 8.605, 7.344], [7.916, 1.056, 9.6], [9.981, 3.806, 13.811], [12.685, 10.792, 13.824], [11.562, 13.069, 6.612], [0.974, 1.675, 0.043], [13.644, 3.721, 10.921], [11.98, 9.339, 9.842], [3.546, 12.94, 12.879], [12.456, 3.037, 4.204], [3.339, 1.916, 0.695], [13.772, 8.586, 0.212], [12.002, 6.066, 8.563], [12.36, 7.13, 12.916], [12.152, 10.932, 5.591], [0.976, 4.132, 8.953], [9.197, 7.018, 1.017], [11.285, 0.586, 1.56], [9.094, 13.66, 6.898], [1.474, 0.388, 9.906], [11.707, 0.692, 4.036], [13.508, 11.261, 9.484], [1.438, 12.514, 6.515], [11.276, 7.212, 6.531], [12.256, 2.577, 6.658], [8.585, 8.443, 8.937], [12.385, 5.819, 2.392], [9.824, 0.489, 12.716], [8.584, 3.056, 5.39], [7.875, 5.005, 0.397], [14.15, 0.94, 6.42], [4.913, 7.984, 8.282], [10.642, 9.295, 7.721], [9.804, 12.715, 1.685], [3.124, 2.126, 10.792]], "S": [[0.008, 8.471, 3.937], [9.861, 12.043, 9.831], [6.142, 1.779, 12.982], [7.643, 8.65, 5.508], [4.325, 7.896, 4.261], [3.348, 4.66, 3.503], [6.383, 11.142, 7.723], [6.499, 5.108, 4.16], [0.901, 7.301, 10.603], [9.352, 6.438, 11.504], [5.043, 6.516, 1.142], [7.758, 1.824, 1.799], [3.311, 11.292, 9.554], [10.958, 9.315, 2.606], [4.542, 3.756, 6.744], [11.837, 0.478, 9.704], [0.136, 5.497, 5.639], [5.287, 1.713, 4.016], [7.117, 9.203, 2.34], [8.366, 6.3, 8.166], [2.575, 12.63, 2.371], [3.943, 9.904, 1.078], [6.427, 5.08, 10.991], [5.705, 13.073, 1.62]], "Si": [[12.738, 8.134, 2.331], [6.809, 9.025, 7.492], [10.146, 1.338, 5.804], [4.86, 6.123, 3.228], [7.451, 1.581, 3.91], [4.918, 3.731, 4.642], [1.353, 1.932, 8.128], [6.048, 9.17, 4.213], [14.015, 10.822, 7.205], [4.485, 10.206, 8.105], [1.405, 3.007, 12.232], [11.693, 11.204, 1.811], [9.349, 12.424, 13.504], [9.807, 2.475, 1.679], [4.416, 11.545, 2.43], [4.094, 1.115, 12.701], [13.569, 7.52, 5.774], [8.321, 5.271, 10.03], [0.02, 5.864, 11.957], [9.889, 14.103, 10.427], [13.416, 4.614, 7.392], [11.173, 5.809, 0.375], [3.749, 13.719, 0.953], [7.469, 6.182, 12.525], [2.749, 13.07, 8.478], [10.17, 3.619, 3.716], [5.612, 8.578, 0.953], [7.537, 0.528, 11.949], [11.702, 12.638, 8.909], [13.59, 7.783, 9.112], [3.294, 1.994, 6.8]], "Te": [[0.97, 13.4, 13.198], [7.057, 12.23, 12.345], [1.97, 1.628, 4.691], [13.452, 11.995, 3.437], [8.063, 13.322, 4.542], [6.403, 8.515, 12.726], [3.072, 10.483, 5.843], [9.585, 3.131, 9.622], [10.305, 10.156, 12.932], [4.77, 0.052, 7.494], [9.803, 6.196, 3.507], [1.961, 5.199, 13.43]]}}, "notes_on_the_results": {"why_null": "Values of youngs_modulus_gpa, bulk_modulus_gpa and shear_modulus_gpa that aren't known to be sound are left out."}, "run_times": ["melt and quench on a learned NEP in LAMMPS, and an anneal on PET-MAD-S 1.6, 6 runs (97 to 103 atoms): 1,173 to 1,482 s each on 4 vCPUs (AMD EPYC).", "r²SCAN+rVV10 relaxation in our DFT code, 6 runs (97 to 103 atoms): 62 to 162 s each on 8 vCPUs (AMD EPYC, Intel Xeon).", "r²SCAN optical spectrum and HSE06 levels in our DFT code, 6 runs (97 to 103 atoms): 77 to 93 s each on 16 vCPUs (AMD EPYC)."]}